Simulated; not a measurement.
{"formula": "Sr3CeNp2N6", "space_group": "C2/m", "property": "altermagnetism and spin splitting", "method": {"name": "r²SCAN", "program": "dft", "known_error": "Its classing of a given order agreed with a second analysis for all 137 antiferromagnets in our tests, so it is as sure as the calculated order and structure."}, "notes": ["These values belong to the calculated collinear order, which may well not be the real one, and another order would have others.", "The values leave out spin–orbit coupling.", "The remaining notes are on the crystal's structure and ground state.", "A partly filled 5f shell has several states in r²SCAN, and a calculation can end in one that is up to 0.1 eV per atom above the lowest, with another gap and another ranking of the magnetic orders.", "The moments on neptunium are the spins alone, without the orbital moment, which opposes the spin and is usually as large or larger. The real moments on neptunium, and their order, may be quite different, or they may vanish.", "r²SCAN puts the filled 5f levels of neptunium too high and the empty ones too low, so the real gap may be much wider than r²SCAN's.", "The ground state's two gaps alone don't show whether spin–orbit coupling has inverted the bands.", "With spin–orbit coupling a gap in r²SCAN is usually too narrow, unless the bands are inverted, so it needn't be nearer the real one than the gap without.", "r²SCAN can choose the wrong magnetic order, or give one to a crystal that really has none."], "structure": {"cell": {"a": 15.858, "b": 3.615, "c": 7.286, "beta": 103.98}, "sites": [["Sr", "2a", 0, 0, 0], ["Sr", "4i", 0.3333, 0, 0.6668], ["Ce", "2c", 0, 0, 0.5], ["Np", "4i", 0.3331, 0, 0.1664], ["N", "4i", 0.1584, 0, 0.6114], ["N", "4i", 0.1775, 0, 0.058], ["N", "4i", 0.488, 0, 0.2708]], "relaxed_in": "r²SCAN", "starting_structure": "a calculated one from the Alexandria database"}, "values": {"is_altermagnet": false, "largest_spin_moment_within_a_sphere_μB": 2.64}, "ground_state": {"method": "r²SCAN", "program": "dft", "energy_above_hull_meV_per_atom": 3, "magnetic_order": "antiferromagnetic"}, "notes_on_the_results": {"notes": ["In the calculated order, spins are opposed in 3/4 of the Np–Np pairs at 3.61 Å. The real crystal's pattern can be another.", "It isn't an altermagnet, since a translation takes one spin's atoms to the other's, which makes the two spins' bands the same at every k-point. None of the orders that were searched is one.", "The remaining notes are on the crystal's structure and ground state.", "Against the structure on which the magnetic orders were first compared, the lowest one's relaxation shifts atoms by up to 0.05 Å."]}}